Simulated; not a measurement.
{"formula": "CsSbF6", "space_group": "R-3m", "property": "band gap", "method": {"name": "HSE06, without phonons or spin–orbit coupling, but for the values that name the coupling", "program": "dft"}, "notes": ["The change that spin–orbit coupling makes to the gap is from HSE06 made self-consistent with it."], "values": {"band_gap_eV": 7.74, "gap_type": "direct", "valence_top_at": "Γ", "conduction_bottom_at": "Γ", "least_direct_gap_eV": 7.74, "band_gap_with_spin_orbit_eV": 7.74, "least_direct_gap_with_spin_orbit_eV": 7.74}, "structure": {"cell": {"a": 8.036, "c": 8.103}, "sites": [["Cs", "3a", 0, 0, 0], ["Sb", "3b", 0, 0, 0.5], ["F", "18h", 0.1102, 0.8898, 0.6375]], "relaxed_in": "r²SCAN", "starting_structure": "a calculated one from the Alexandria database"}, "ground_state": {"method": "r²SCAN", "program": "dft", "energy_above_hull_meV_per_atom": 0, "band_gap_eV": 6.27, "band_gap_with_spin_orbit_eV": 6.28, "magnetic_order": "none"}, "notes_on_the_results": {"on_the_method": {"known_error": "In our tests on 19 halides to which it gave over 6 eV, HSE06 was 2 eV narrower than the measured gap on average."}}, "run_times": {"this_property": ["HSE06 single point with band energies (8 atoms, 54 k-points, bands at 2 k-points): 14 s on 16 vCPUs (Intel Xeon).", "HSE06 single point (8 atoms, 3×3×3 k-mesh): 9 s on 16 vCPUs (Intel Xeon).", "HSE06+SOC single point (8 atoms, 3×3×3 k-mesh): 40 s on 16 vCPUs (Intel Xeon).", "Together these used 17 vCPU-minutes."]}}